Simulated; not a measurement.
{"subject": "BAs with Ge on 1.56% of the As sites (5.7×10²⁰ cm⁻³)", "series": ["Dopants on 1.56% of the As sites of BAs (5.7×10²⁰ cm⁻³)", "Ge on As in BAs"], "host": {"name": "BAs", "space_group": "F-43m", "conventional_vectors_ang": {"a": [4.784, 0.0, 0.0], "b": [0.0, 4.784, 0.0], "c": [0.0, 0.0, 4.784]}, "about": "Its lattice was relaxed beforehand in our DFT code, with r²SCAN.", "conduction_edge_at": "0.80 of the way from Γ to X", "valence_edge_at": "Γ"}, "cell": {"about": "One neutral dopant in a periodic cell with the undoped lattice, so the dopants form an ordered array, all of them substitutional, with no pairs, clusters or compensating defects. It doesn't show whether so much can be dissolved, or how much of it would be active in a real sample. In particular, one neutral dopant can't form a negative DX centre by taking another's electron.", "formula": "B64As63Ge", "nearest_dopants_apart_ang": 13.5, "vectors_ang": [[0.0, 9.569, 9.569], [9.569, 0.0, 9.569], [9.569, 9.569, 0.0]]}, "structure": {"method": "r²SCAN in VASP 6.6.1 (our patched build), on a k-mesh of 3×3×3, through Γ, with our own optimiser. PBEsol first relaxed 6 starts with no symmetry in a cell of 64 atoms: the dopant on its site, with its neighbours moved out or in, with a bond broken in either of two ways, and shaken. r²SCAN then relaxed the lowest few there, each with the symmetry that it nearly had, and the best once more with no symmetry and a bond stretched. The lowest, and up to three others that might be lower at this concentration, were then relaxed in this cell. A form with less symmetry is taken only if it's lower by about 0.03 eV. In r²SCAN, a dopant whose valence differs from the replaced atom's began with a moment, and unless one is given lost it, or was lower without it. A hybrid's own relaxation, which wasn't run, might trap a carrier that this leaves free.", "site": "As site, beside 4 B", "point_group": "-43m", "keeps_the_site's_symmetry": true, "dopant's_move_ang": 0.0, "bonds_ang": ["B 2.075", "B 2.075", "B 2.075", "B 2.075"], "the_replaced_atom's_bonds_ang": ["B 2.072", "B 2.072", "B 2.072", "B 2.072"], "atoms_near_the_dopant_ang": ["Ge 0.000 0.000 0.000", "B 1.198 1.198 -1.198", "B -1.198 -1.198 -1.198", "B 1.198 -1.198 1.198", "B -1.198 1.198 1.198", "As 2.388 2.388 -0.010", "As -2.388 -2.388 -0.010", "As 2.388 -0.010 2.388", "As 0.010 -2.388 2.388", "As -2.388 -0.010 -2.388", "As 0.010 2.388 -2.388", "As -0.010 2.388 2.388", "As -2.388 0.010 2.388", "As -2.388 2.388 0.010", "As -0.010 -2.388 -2.388", "As 2.388 0.010 -2.388", "As 2.388 -2.388 0.010", "B 1.196 -1.196 -3.583", "B 3.583 -1.196 -1.196", "B 1.196 -3.583 -1.196", "B 3.583 1.196 1.196", "B -1.196 -3.583 1.196", "B -1.196 1.196 -3.583", "B 1.196 3.583 1.196", "B -3.583 -1.196 1.196", "B -1.196 -1.196 3.583", "B 1.196 1.196 3.583", "B -1.196 3.583 -1.196", "B -3.583 1.196 -1.196"]}, "lattice_strain": {"method": "r²SCAN in VASP 6.6.1 (our patched build): the doped cell's stress, less the undoped cell's and corrected for the plane waves' cutoff and the forces left on its atoms, over the host's stiffness. This is the strain that would free the cell, to first order, averaged over the dopant's orientations. It includes the free carriers' own effect. The bands below are at the undoped lattice, and the gap's further change is the undoped host's under this strain, in r²SCAN.", "known_error": "Against measured lattices, for 17 dopants in Si, Ge, diamond, GaAs, GaSb and two oxides, the median error in the strain over the dopants' density was 0.25 Å³, or 9%, with every sign right, which passed our check. In those oxides, Nb's in SrTiO₃ was 1% too large, and Sn's in In₂O₃ 37% too small. It has no layered host.", "mean_linear_strain_percent": -0.001, "linear_strain_over_the_dopants'_density_ang3": -0.02, "gap's_further_change_eV": 0.0}, "bands": {"method": "Each method is a self-consistent run in VASP 6.6.1 (our patched build) on the structure above, with a Gaussian smearing of 0.08 eV and no spin–orbit coupling. Our own script unfolds its orbitals by projecting them on the host's Bloch states. A doped cell's band edge is where most of the weight of the host's edge state has gone, so the dopant's own states may lie in the gap beyond it. Where the dopant splits degenerate states, an edge or valley is the mean of those that fold onto one k-point of the cell. Changes are from the same cell with no dopant, and an edge's own shift is against the mean potential at the cores of the host's atoms beyond the dopant's neighbours. A share on an atom is that of the weight within all the atoms' spheres. Carriers count as free where over half of their orbital (or 35%, if that gives a whole number of them) lies on the host's few states nearest the edge, or nearly all on its nearest dozen, and the edge itself holds some. Two filled orbitals that share one such state evenly count as one. The plane waves reach 430 eV, with the PAW files As_GW, B_GW and Ge_d_GW. The undoped host's Fermi surface for that many carriers comes from fine k-meshes of its primitive cell, in the same method, at 0 K, and gives the rigid bands' values. The unfolded band's shift and slope at 4 pairs of k-points then give the values with the dopant, and those with the same carriers in a uniform background in its place. Those points lie away from the array's Bragg planes, on HSE06's surface for the nearest of 0.5, 1, 2 or 3 carriers in the cell. An ordered array also slows an orbital just by mixing in the host's states that it folds nearby, as a random alloy wouldn't. So the slope is divided by that which the same mixture of up to 14 of the nearest would have in the rigid bands. The Fermi level and the edges keep the array's repulsion between those states, except among nearly level ones, whose mean is taken. The optical mass is ne²/ε₀ωp², with ωp unscreened, so a measured plasma edge lies lower by about √ε∞. It has no enhancement by phonons. None of these functionals has the carriers' dynamical screening, which narrows a real doped crystal's gap, and only the hybrid has part of their exchange. The array folds host states near the valence edge onto each other, and the dopant's self-consistent potential mixes them. The scattering potential is the root-mean-square matrix element between those that first become nearly level, about 0.35 eV from the edge and 0.57 Å⁻¹ apart, times the cell's volume. Where a second band is nearly level at the same wavevector, the mean includes the element with it too, which may be zero by symmetry. In the Born approximation the rate of scattering between them goes as its square. It isn't a mobility, and says nothing of scattering between other states. It's left out where the dopant mixes them strongly with further levels.", "known_error": "The masses missed our check against measured plasma energies: for 10 pairs of host and dopant, HSE06's median error was 32%, and the meta-GGAs' 19 to 34%. In HSE06, Mo in In₂O₃ got no mass, and counts as a miss. P in Ge was within 1%, Sn in In₂O₃ about 10% too light, C in GaAs 45% too heavy, and Nb in SrTiO₃ 65% too light. Two labs' masses for Al in ZnO themselves differ by a factor of 1.8. The rise of the absorption edge, or of the Fermi level over the valence edge, missed our check: for 10 donors in oxides and GaN, HSE06's was always above the measured one, by a median of 0.24 eV, or 82%, and the meta-GGAs' by 0.23 to 0.29 eV. It had the right order in 39 of the 41 pairs of one lab's samples that differ by over 0.05 eV. The gap's narrowing by carriers missed our check: for Si in β-Ga₂O₃ and Zn in GaAs, HSE06 gave only about 12% of that inferred from measurements, and the meta-GGAs about 5%. In our tests on F in ZnO and Al in Si, a cutoff of 620 eV with finer grids moved the meta-GGAs' change of gap, Fermi level and mass by at most 1%. For Al in 54 atoms of Si, a finer k-mesh moved HSE06's by 3%, 1% and under 1%. The array's shape matters. For 147 dopants in two shapes of cell, scaled to one concentration, r²SCAN's change of gap differed by a median of 0.012 eV (28% of it), and for one in ten by over 0.04 eV, or more than its own size. Between two shapes of cell, for 120 donors and acceptors in r²SCAN, the dopant's effect on the Fermi level differed by a median of 0.006 eV (2% of its depth), and for one in ten by over 0.04 eV (9%). Its effect on the mass differed by under 4% of the mass for nine in ten.", "HSE06, a screened hybrid": {"k_mesh": "2×2×2, through Γ", "spin": "It was run without spin.", "outcome": "Each dopant gives 1 free hole to the host's valence band, or 5.7×10²⁰ cm⁻³.", "undoped_gap_eV": 1.826, "gap_change_eV": -0.076, "conduction_edge": {"shift_eV": 0.038, "weight_kept_percent": 99, "on_the_dopant_percent": 0.5}, "valence_edge": {"shift_eV": 0.114, "weight_kept_percent": 96, "on_the_dopant_percent": 2.9}, "free_holes": {"with_the_dopant": {"fermi_level_below_the_valence_edge_eV": 0.247, "fermi_level_below_the_conduction_edge_eV": 1.997, "optical_mass_in_electron_masses": 0.333, "unscreened_plasma_energy_eV": 1.54}, "undoped_in_a_uniform_background": {"gap_change_eV": -0.012, "fermi_level_below_the_valence_edge_eV": 0.253, "optical_mass_in_electron_masses": 0.325, "unscreened_plasma_energy_eV": 1.55}, "undoped_with_rigid_bands": {"fermi_level_below_the_valence_edge_eV": 0.248, "optical_mass_in_electron_masses": 0.328, "unscreened_plasma_energy_eV": 1.55, "states_at_the_fermi_level_per_eV_cm3": 3.6e+21}}, "band_at_the_fermi_surface": {"slope_over_the_undoped_band's": 0.98, "at_each_pair_of_k_points": [1.0, 0.98, 0.98, 0.98], "with_only_the_seven_nearest_put_down_to_the_array": 0.99, "with_the_array's_own_slowing": 0.95, "weight_kept_percent": 94, "on_the_dopant_percent": 3.4, "mostly_in_its_shell": "p", "on_the_replaced_atom_when_undoped_percent": 0.9}, "scattering_potential_for_holes_eV_ang3": 34.0}, "r²SCAN, a meta-GGA": {"k_mesh": "6×6×6, through Γ", "spin": "It was run without spin.", "outcome": "Each dopant gives 1 free hole to the host's valence band, or 5.7×10²⁰ cm⁻³.", "undoped_gap_eV": 1.368, "gap_change_eV": -0.052, "conduction_edge": {"shift_eV": 0.038, "weight_kept_percent": 99, "on_the_dopant_percent": 0.5}, "valence_edge": {"shift_eV": 0.09, "weight_kept_percent": 96, "on_the_dopant_percent": 2.9}, "free_holes": {"with_the_dopant": {"fermi_level_below_the_valence_edge_eV": 0.245, "fermi_level_below_the_conduction_edge_eV": 1.561, "optical_mass_in_electron_masses": 0.329, "unscreened_plasma_energy_eV": 1.55}, "undoped_in_a_uniform_background": {"gap_change_eV": 0.009, "fermi_level_below_the_valence_edge_eV": 0.252, "optical_mass_in_electron_masses": 0.321, "unscreened_plasma_energy_eV": 1.57}, "undoped_with_rigid_bands": {"fermi_level_below_the_valence_edge_eV": 0.252, "optical_mass_in_electron_masses": 0.321, "unscreened_plasma_energy_eV": 1.57, "states_at_the_fermi_level_per_eV_cm3": 3.5e+21}, "rigid_bands'_change_with_spin_orbit_coupling": {"fermi_level's_depth_eV": 0.062, "optical_mass_percent": 15}}, "band_at_the_fermi_surface": {"slope_over_the_undoped_band's": 0.98, "at_each_pair_of_k_points": [0.98, 0.97, 0.97, 0.98], "with_only_the_seven_nearest_put_down_to_the_array": 0.98, "with_the_array's_own_slowing": 0.95, "weight_kept_percent": 94, "on_the_dopant_percent": 3.4, "mostly_in_its_shell": "p", "on_the_replaced_atom_when_undoped_percent": 0.9}, "scattering_potential_for_holes_eV_ang3": 33.0}, "TASK, a meta-GGA made for band gaps": {"k_mesh": "6×6×6, through Γ", "spin": "It was run without spin.", "outcome": "Each dopant gives 1 free hole to the host's valence band, or 5.7×10²⁰ cm⁻³.", "undoped_gap_eV": 1.579, "gap_change_eV": -0.056, "conduction_edge": {"shift_eV": 0.038, "weight_kept_percent": 99, "on_the_dopant_percent": 0.5}, "valence_edge": {"shift_eV": 0.094, "weight_kept_percent": 97, "on_the_dopant_percent": 2.8}, "free_holes": {"with_the_dopant": {"fermi_level_below_the_valence_edge_eV": 0.278, "fermi_level_below_the_conduction_edge_eV": 1.801, "optical_mass_in_electron_masses": 0.292, "unscreened_plasma_energy_eV": 1.64}, "undoped_in_a_uniform_background": {"gap_change_eV": 0.01, "fermi_level_below_the_valence_edge_eV": 0.285, "optical_mass_in_electron_masses": 0.286, "unscreened_plasma_energy_eV": 1.66}, "undoped_with_rigid_bands": {"fermi_level_below_the_valence_edge_eV": 0.285, "optical_mass_in_electron_masses": 0.286, "unscreened_plasma_energy_eV": 1.66, "states_at_the_fermi_level_per_eV_cm3": 3.1e+21}}, "band_at_the_fermi_surface": {"slope_over_the_undoped_band's": 0.98, "at_each_pair_of_k_points": [0.98, 0.98, 0.98, 0.98], "with_only_the_seven_nearest_put_down_to_the_array": 0.98, "with_the_array's_own_slowing": 0.95, "weight_kept_percent": 94, "on_the_dopant_percent": 3.3, "mostly_in_its_shell": "p", "on_the_replaced_atom_when_undoped_percent": 0.9}, "scattering_potential_for_holes_eV_ang3": 34.0}, "LAK, a meta-GGA made for gaps and bonding": {"k_mesh": "6×6×6, through Γ", "spin": "It was run without spin.", "outcome": "Each dopant gives 1 free hole to the host's valence band, or 5.7×10²⁰ cm⁻³.", "undoped_gap_eV": 1.719, "gap_change_eV": -0.056, "conduction_edge": {"shift_eV": 0.039, "weight_kept_percent": 99, "on_the_dopant_percent": 0.4}, "valence_edge": {"shift_eV": 0.095, "weight_kept_percent": 96, "on_the_dopant_percent": 3.0}, "free_holes": {"with_the_dopant": {"fermi_level_below_the_valence_edge_eV": 0.241, "fermi_level_below_the_conduction_edge_eV": 1.903, "optical_mass_in_electron_masses": 0.341, "unscreened_plasma_energy_eV": 1.52}, "undoped_in_a_uniform_background": {"gap_change_eV": 0.009, "fermi_level_below_the_valence_edge_eV": 0.249, "optical_mass_in_electron_masses": 0.332, "unscreened_plasma_energy_eV": 1.54}, "undoped_with_rigid_bands": {"fermi_level_below_the_valence_edge_eV": 0.249, "optical_mass_in_electron_masses": 0.331, "unscreened_plasma_energy_eV": 1.54, "states_at_the_fermi_level_per_eV_cm3": 3.6e+21}}, "band_at_the_fermi_surface": {"slope_over_the_undoped_band's": 0.97, "at_each_pair_of_k_points": [0.98, 0.97, 0.97, 0.97], "with_only_the_seven_nearest_put_down_to_the_array": 0.97, "with_the_array's_own_slowing": 0.94, "weight_kept_percent": 93, "on_the_dopant_percent": 3.6, "mostly_in_its_shell": "p", "on_the_replaced_atom_when_undoped_percent": 0.8}, "scattering_potential_for_holes_eV_ang3": 34.0}, "agreement": "The methods agree on the number of free carriers. At the undoped lattice the gap narrows in HSE06, r²SCAN, TASK and LAK. Against the rigid bands', the optical mass changes by no more than 8% in HSE06, r²SCAN, TASK and LAK."}, "run_times": ["PBEsol relaxation of a doped cell in VASP, 6 runs (64 atoms): 140 to 302 s each on 8 vCPUs (AMD EPYC, Intel Xeon).", "r²SCAN relaxation of a doped cell in VASP (64 atoms): 242 s on 16 vCPUs (Intel Xeon).", "r²SCAN relaxation of a doped cell in VASP, 2 runs (64 to 128 atoms): 549 to 758 s each on 32 vCPUs (AMD EPYC).", "r²SCAN bands of the doped cell in VASP (128 atoms): 2,230 s on 32 vCPUs (AMD EPYC).", "r²SCAN stress of the doped cell in VASP (128 atoms): 3,572 s on 32 vCPUs (AMD EPYC).", "r²SCAN stress of the undoped cell in VASP (128 atoms): 2,376 s on 32 vCPUs (Intel Xeon).", "r²SCAN bands of the undoped cell in VASP (128 atoms): 1,924 s on 32 vCPUs (Intel Xeon).", "r²SCAN bands of the undoped cell with carriers in a uniform background in VASP (128 atoms): 1,593 s on 32 vCPUs (Intel Xeon).", "TASK bands of the doped cell in VASP (128 atoms): 1,877 s on 32 vCPUs (AMD EPYC).", "TASK bands of the undoped cell in VASP (128 atoms): 1,691 s on 32 vCPUs (AMD EPYC).", "TASK bands of the undoped cell with carriers in a uniform background in VASP (128 atoms): 1,454 s on 32 vCPUs (AMD EPYC).", "LAK bands of the doped cell in VASP (128 atoms): 2,002 s on 32 vCPUs (Intel Xeon).", "LAK bands of the undoped cell in VASP (128 atoms): 1,614 s on 32 vCPUs (AMD EPYC).", "LAK bands of the undoped cell with carriers in a uniform background in VASP (128 atoms): 1,329 s on 32 vCPUs (Intel Xeon).", "HSE06 bands of the doped cell in VASP (128 atoms): 12,012 s on 32 vCPUs (Intel Xeon).", "HSE06 bands of the undoped cell in VASP (128 atoms): 9,877 s on 32 vCPUs (Intel Xeon).", "HSE06 bands of the undoped cell with carriers in a uniform background in VASP (128 atoms): 13,278 s on 32 vCPUs (AMD EPYC)."]}